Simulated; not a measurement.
{"formula": "La2WO6", "space_group": "P2_12_12_1", "property": "effective masses", "method": {"name": "r²SCAN without spin–orbit coupling or phonons, as the bare bands' conductivity masses, averaged over each edge's carriers at 300 K", "program": "The DFT code and BoltzTraP2 26.3.1"}, "notes": ["A carrier's mass is the harmonic mean over directions.", "The distance to the next band is the least at one k-point, among the states within 0.1 eV of the edge.", "Spin–orbit coupling on its heavy atoms can change the masses markedly.", "Values are capped at 50 mₑ. A heavier mass is only rough, and the interpolation's noise can make it far too light.", "Coordinates of k are in the reciprocal axes of the conventional cell.", "The remaining notes are on the crystal's structure and ground state.", "In a wide-gap oxide of Ti, V, Nb, Ta, Mo or W, the gap in r²SCAN is typically 0 to 15% below the measured edge of absorption, by our tests."], "caution": "Some of these results are doubtful; see the notes after them.", "values": {"electron_mass_mₑ": 12, "electron_masses_by_direction_mₑ": {"along a": 7.7, "along c": 14, "along b": 22}, "electron_density_of_states_mass_mₑ": 12, "effective_density_of_conduction_states_at_300_K_per_cm3": 1e+21, "conduction_bottom_at": "near k = (0, 0, 0.33)", "distance_to_the_next_conduction_band_eV": 0.0, "hole_mass_mₑ": 9.1, "hole_masses_by_direction_mₑ": {"along b": 3.8, "along a": 21, "along c": "over 50"}, "hole_density_of_states_mass_mₑ": 12, "effective_density_of_valence_states_at_300_K_per_cm3": 9.9e+20, "valence_top_at": "near k = (0.3, 0, 0)", "distance_to_the_next_valence_band_eV": 0.0}, "structure": {"cell": {"a": 7.517, "b": 10.39, "c": 12.809}, "sites": [["La", "4a", 0.02, 0.2229, 0.4131], ["La", "4a", 0.0676, 0.0844, 0.9154], ["La", "4a", 0.2367, 0.0476, 0.1739], ["La", "4a", 0.2387, 0.5544, 0.3657], ["W", "4a", 0.0353, 0.3778, 0.1308], ["W", "4a", 0.051, 0.7287, 0.819], ["O", "4a", 0.0011, 0.2928, 0.8162], ["O", "4a", 0.0227, 0.5576, 0.7701], ["O", "4a", 0.0256, 0.2033, 0.081], ["O", "4a", 0.0286, 0.9433, 0.0704], ["O", "4a", 0.0496, 0.5451, 0.2069], ["O", "4a", 0.0986, 0.9474, 0.4814], ["O", "4a", 0.1514, 0.2485, 0.6107], ["O", "4a", 0.1746, 0.6571, 0.9351], ["O", "4a", 0.1747, 0.3042, 0.2485], ["O", "4a", 0.1768, 0.8821, 0.8505], ["O", "4a", 0.1788, 0.8518, 0.2943], ["O", "4a", 0.2509, 0.5897, 0.5556]], "relaxed_in": "r²SCAN", "starting_structure": "a calculated one from the Materials Project"}, "ground_state": {"method": "r²SCAN", "program": "dft", "energy_above_hull_meV_per_atom": 7, "magnetic_order": "none"}, "notes_on_the_results": {"notes": ["Holes, whose edge lies at a point near k = (0.3, 0, 0): 3.82 mₑ along b, 20.9 along a and 55 along c, with a harmonic mean of 9.14. Their density-of-states mass, with all bands and valleys, is 11.6 mₑ. At the edge's own wavevector, the next band lies 0.01 eV lower. Among the states within 0.1 eV of the edge, that vertical distance falls to zero.", "The remaining notes are on the crystal's structure and ground state.", "The crystal lies 7 meV per atom above another structure of this formula, one from the Materials Project in space group P2_12_12_1 too but with its atoms arranged differently."], "on_the_method": {"known_error": "We have no test on bands as narrow as its electrons' and holes', whose masses depend strongly on the functional, and whose real carriers often hop as small polarons."}}, "run_times": {"this_property": ["r²SCAN single point with band energies, 8 runs (72 atoms, 12 k-points): from 30 s (bands at 2 k-points) to 8.9 min (bands at 160 k-points) on 16 vCPUs (AMD EPYC), summing to 36 min.", "BoltzTraP2, band interpolation and Boltzmann transport (72 atoms, 37 bands, 134 irreducible k-points): 9 s on 4 vCPUs (Intel Xeon).", "Together these used 9.5 vCPU-hours."]}}